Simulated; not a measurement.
{"formula": "In5GaF8", "space_group": "I-4", "property": "Bader charges", "method": {"name": "r²SCAN, with Bader's analysis of the density", "program": "our DFT code", "known_error": "In our tests on over 100 crystals, our DFT code's and VASP's mean charges of an element differed by 0.01 e in the median, and by about 0.3 e at most, in perchlorates, where our DFT code's match a calculation with all the electrons."}, "notes": ["Sites are numbered by element in the order of the structure's list, and are given only where an element's atoms differ by 0.05 e or more.", "A Bader charge is not an oxidation state: in a salt it's usually smaller, and in an alloy it also counts how the atoms share the space.", "Our own script averages the atoms' charges, and gives any maximum of the density on a bond between two like atoms of a non-metal or metalloid to those atoms.", "The remaining notes are on the crystal's structure and ground state.", "The gap of a halide in r²SCAN is typically 25 to 35% too narrow, by our tests."], "values": {"mean_charges_e": {"In": 0.88, "Ga": 2.11, "F": -0.81}, "charges_of_unlike_sites_e": {"In1": 0.98, "In2": 0.85}, "mean_basin_volumes_Å3": {"In": 28.4, "Ga": 9.1, "F": 15.9}}, "structure": {"cell": {"a": 7.323, "c": 10.393}, "sites": [["In", "2a", 0, 0, 0], ["In", "8g", 0.0167, 0.2429, 0.6229], ["Ga", "2c", 0, 0.5, 0.25], ["F", "8g", 0.0144, 0.3103, 0.8444], ["F", "8g", 0.0713, 0.313, 0.1532]], "relaxed_in": "r²SCAN", "starting_structure": "a calculated one from the Alexandria database"}, "ground_state": {"method": "r²SCAN", "program": "our DFT code", "energy_above_hull_meV_per_atom": 87, "magnetic_order": "none"}, "run_times": {"this_property": ["Our DFT code, r²SCAN single point with Bader charges (14 atoms, 5×5×5 k-mesh): 20 s on 4 vCPUs (AMD EPYC)."]}}